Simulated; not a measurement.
{"series": "H on the dangling bonds in a stack of SiO₂ on relaxed Si₀.₂₅Ge₀.₇₅(001)", "what_changes": "the site", "about": "These values are gathered from the members' own records, and the series may have further members that aren't given here. A pair of members is compared in the methods that have both. The methods disagree on it if two put it in opposite orders, each by more than any stated margin, and it's otherwise too close to tell if one is within that margin. Signs are counted likewise. A percentage is null where the mean size is within the margin. Agreement between methods doesn't show that they're right.", "quantities": [{"quantity": "the binding energy against the free atoms or radicals, in eV, with the Fermi level at mid-gap in Si₀.₂₅Ge₀.₇₅", "methods_and_checks": ["Plane-wave PAW DFT, with waves that fade out about a cutoff of 510 eV and end at 561, the one k-point (¼, ¼, ¼) and 0.01 eV of Gaussian smearing. The meta-GGA r²SCAN and the screened hybrid HSE06 each relaxed all the atoms, at a fixed lattice. The learned potential PET-MAD proposed the forms. Each defect is in its lowest held charge, and a group such as OH is whole unless a note says otherwise. A layer's band edges are calculated apart, in the same functional on a k-mesh, and lined up by the potential at its inner atoms. They are the bulk material's, and lack a thin layer's confinement, though a monolayer's are those of the lone sheet. A crystal's have r²SCAN's shift from spin–orbit coupling, which nothing else has, and a glass's lie in the tails of its bands. Against 10 measured activation energies of H₂'s reaction with dangling bonds and of the H's loss, with zero-point terms, HSE06 was 0.35 eV off on average (16% of their size). That missed our marks, but beat predicting no change between like cases. The others' mean misses were: HISS 0.36 eV (17%), r²SCAN 0.39 eV (18%). At the Si and Ge of a channel, its barriers counted from H₂ in the gas were on average 0.33 eV too low (21%), and its energies to free an H atom 0.48 eV too high (18%). Some of the measured barriers count from H₂ dissolved in the oxide, which could move that first error by 0.1 eV (6%) either way. Those are all in Si, SiGe, SiC or SiO₂, and no other material's, passivant's or step's energy was checked. r²SCAN's anharmonic X–H stretches were on average 2.6% from 12 measured ones, some of them on free surfaces. That failed our check, as it did no better between like cases than predicting no change. Against 10 measured levels of dangling bonds at Si and SiC under SiO₂, HSE06 was 0.58 eV off on average (28% of the gap). That failed our check, as it did no better between like cases than predicting no change. On Si its +1/0 levels were on average 0.31 eV too low (28%), and its 0/−1 levels 0.13 eV too high (12%). On SiC those of a C adatom over a second-layer C, which may not be the measured centre, were 2.01 eV too high (62%). Against 46 measured levels of main-group defects in bulk crystals, placed in the middle of such stacks' channels, HSE06 gave a value for 43, and was 0.13 eV off on average (7% of the gap). That missed our marks, but beat predicting no change between like cases. Against 24 measured levels of transition metals placed likewise, HSE06 was 0.18 eV off on average (13% of the gap). That passed our check. Against 9 measured levels in insulators, which are less surely assigned, HSE06 gave a value for 7, and was 0.54 eV off on average (8% of the insulator's calculated gap), mostly too low. That missed our marks, but beat predicting no change between like cases. Against 36 measured valence offsets at insulators, HSE06 was 0.73 eV off on average (36% of their size), mostly too low. That missed our marks, but beat predicting no change between like cases. HSE06's isotropic hyperfine couplings were a median of 22% from 9 measured ones. That missed our marks, but beat predicting no change between like cases. For SiO₂ on relaxed Si₀.₂₅Ge₀.₇₅(001), the HSE06 barrier for electrons from Si₀.₂₅Ge₀.₇₅ into amorphous SiO₂, as a mean over its interfaces, is 0.81 eV (26%) under one laboratory's measurement. On SiO₂ on relaxed Si₀.₂₅Ge₀.₇₅(001): The alloy's order has two planes of pure Ge and two of half Ge in turn, which a trend with depth will follow."], "members": [{"member": "a dangling bond on Ge, backed by two Ge and one Si, at H109, 0.5 Å into the Si₀.₂₅Ge₀.₇₅ from interface 2, relaxed Si₀.₂₅Ge₀.₇₅(001) under SiO₂", "note": "At mid-gap HSE06 has the charge −1 when bare, and 0 with the passivant.", "HSE06": 2.87, "HISS": 3.1, "r²SCAN": 2.86}, {"member": "a dangling bond on Ge, backed by two Ge and one Si, at H112, 0.5 Å into the Si₀.₂₅Ge₀.₇₅ from interface 2, relaxed Si₀.₂₅Ge₀.₇₅(001) under SiO₂", "note": "At mid-gap HSE06 has the charge −1 when bare, and 0 with the passivant.", "HSE06": 3.1, "HISS": 3.26, "r²SCAN": 3.1}, {"member": "a dangling bond on Ge, backed by two Si and one Ge, at H106, 0.9 Å into the Si₀.₂₅Ge₀.₇₅ from interface 1, relaxed Si₀.₂₅Ge₀.₇₅(001) under SiO₂", "note": "At mid-gap HSE06 has the charge −1 when bare, and 0 with the passivant.", "HSE06": 3.05, "HISS": 3.26, "r²SCAN": 3.07}, {"member": "a dangling bond on Ge, backed by two Si and one Ge, at H107, 1.4 Å into the Si₀.₂₅Ge₀.₇₅ from interface 1, relaxed Si₀.₂₅Ge₀.₇₅(001) under SiO₂", "HSE06": 3.06, "HISS": 3.16, "r²SCAN": 3.1}], "agreement": {"margin": 0.05, "all methods": {"on_each_member's_sign": {"agree": 4, "disagree": 0}, "on_each_pair's_order": {"agree": 3, "disagree": 0, "too_close_to_tell": 3}}, "HISS against HSE06": {"on_each_member's_sign": {"agree": 4, "disagree": 0}, "on_each_pair's_order": {"agree": 3, "disagree": 0, "too_close_to_tell": 3}, "mean_difference": 0.175, "mean_absolute_difference_as_percent_of_the_mean_size": 5.8, "mean_absolute_difference_in_changes_between_members_as_percent_of_their_mean_size": 62.9}, "r²SCAN against HSE06": {"on_each_member's_sign": {"agree": 4, "disagree": 0}, "on_each_pair's_order": {"agree": 3, "disagree": 0, "too_close_to_tell": 3}, "mean_difference": 0.0125, "mean_absolute_difference_as_percent_of_the_mean_size": 0.6, "mean_absolute_difference_in_changes_between_members_as_percent_of_their_mean_size": 24.3}}}, {"quantity": "the energy that passivation takes up, in eV, with atoms exchanged with their elements and the Fermi level at mid-gap in Si₀.₂₅Ge₀.₇₅", "methods_and_checks": ["Plane-wave PAW DFT, with waves that fade out about a cutoff of 510 eV and end at 561, the one k-point (¼, ¼, ¼) and 0.01 eV of Gaussian smearing. The meta-GGA r²SCAN and the screened hybrid HSE06 each relaxed all the atoms, at a fixed lattice. The learned potential PET-MAD proposed the forms. Each defect is in its lowest held charge, and a group such as OH is whole unless a note says otherwise. A layer's band edges are calculated apart, in the same functional on a k-mesh, and lined up by the potential at its inner atoms. They are the bulk material's, and lack a thin layer's confinement, though a monolayer's are those of the lone sheet. A crystal's have r²SCAN's shift from spin–orbit coupling, which nothing else has, and a glass's lie in the tails of its bands. Against 10 measured activation energies of H₂'s reaction with dangling bonds and of the H's loss, with zero-point terms, HSE06 was 0.35 eV off on average (16% of their size). That missed our marks, but beat predicting no change between like cases. The others' mean misses were: HISS 0.36 eV (17%), r²SCAN 0.39 eV (18%). At the Si and Ge of a channel, its barriers counted from H₂ in the gas were on average 0.33 eV too low (21%), and its energies to free an H atom 0.48 eV too high (18%). Some of the measured barriers count from H₂ dissolved in the oxide, which could move that first error by 0.1 eV (6%) either way. Those are all in Si, SiGe, SiC or SiO₂, and no other material's, passivant's or step's energy was checked. r²SCAN's anharmonic X–H stretches were on average 2.6% from 12 measured ones, some of them on free surfaces. That failed our check, as it did no better between like cases than predicting no change. Against 10 measured levels of dangling bonds at Si and SiC under SiO₂, HSE06 was 0.58 eV off on average (28% of the gap). That failed our check, as it did no better between like cases than predicting no change. On Si its +1/0 levels were on average 0.31 eV too low (28%), and its 0/−1 levels 0.13 eV too high (12%). On SiC those of a C adatom over a second-layer C, which may not be the measured centre, were 2.01 eV too high (62%). Against 46 measured levels of main-group defects in bulk crystals, placed in the middle of such stacks' channels, HSE06 gave a value for 43, and was 0.13 eV off on average (7% of the gap). That missed our marks, but beat predicting no change between like cases. Against 24 measured levels of transition metals placed likewise, HSE06 was 0.18 eV off on average (13% of the gap). That passed our check. Against 9 measured levels in insulators, which are less surely assigned, HSE06 gave a value for 7, and was 0.54 eV off on average (8% of the insulator's calculated gap), mostly too low. That missed our marks, but beat predicting no change between like cases. Against 36 measured valence offsets at insulators, HSE06 was 0.73 eV off on average (36% of their size), mostly too low. That missed our marks, but beat predicting no change between like cases. HSE06's isotropic hyperfine couplings were a median of 22% from 9 measured ones. That missed our marks, but beat predicting no change between like cases. For SiO₂ on relaxed Si₀.₂₅Ge₀.₇₅(001), the HSE06 barrier for electrons from Si₀.₂₅Ge₀.₇₅ into amorphous SiO₂, as a mean over its interfaces, is 0.81 eV (26%) under one laboratory's measurement. On SiO₂ on relaxed Si₀.₂₅Ge₀.₇₅(001): The alloy's order has two planes of pure Ge and two of half Ge in turn, which a trend with depth will follow."], "members": [{"member": "a dangling bond on Ge, backed by two Ge and one Si, at H109, 0.5 Å into the Si₀.₂₅Ge₀.₇₅ from interface 2, relaxed Si₀.₂₅Ge₀.₇₅(001) under SiO₂", "note": "At mid-gap HSE06 has the charge −1 when bare, and 0 with the passivant.", "HSE06": -0.6, "HISS": -0.84, "r²SCAN": -0.53}, {"member": "a dangling bond on Ge, backed by two Ge and one Si, at H112, 0.5 Å into the Si₀.₂₅Ge₀.₇₅ from interface 2, relaxed Si₀.₂₅Ge₀.₇₅(001) under SiO₂", "note": "At mid-gap HSE06 has the charge −1 when bare, and 0 with the passivant.", "HSE06": -0.83, "HISS": -1.0, "r²SCAN": -0.77}, {"member": "a dangling bond on Ge, backed by two Si and one Ge, at H106, 0.9 Å into the Si₀.₂₅Ge₀.₇₅ from interface 1, relaxed Si₀.₂₅Ge₀.₇₅(001) under SiO₂", "note": "At mid-gap HSE06 has the charge −1 when bare, and 0 with the passivant.", "HSE06": -0.79, "HISS": -1.0, "r²SCAN": -0.73}, {"member": "a dangling bond on Ge, backed by two Si and one Ge, at H107, 1.4 Å into the Si₀.₂₅Ge₀.₇₅ from interface 1, relaxed Si₀.₂₅Ge₀.₇₅(001) under SiO₂", "HSE06": -0.79, "HISS": -0.89, "r²SCAN": -0.77}], "agreement": {"margin": 0.05, "all methods": {"on_each_member's_sign": {"agree": 4, "disagree": 0}, "on_each_pair's_order": {"agree": 2, "disagree": 0, "too_close_to_tell": 4}}, "HISS against HSE06": {"on_each_member's_sign": {"agree": 4, "disagree": 0}, "on_each_pair's_order": {"agree": 2, "disagree": 0, "too_close_to_tell": 4}, "mean_difference": -0.18, "mean_absolute_difference_as_percent_of_the_mean_size": 23.9, "mean_absolute_difference_in_changes_between_members_as_percent_of_their_mean_size": 66.7}, "r²SCAN against HSE06": {"on_each_member's_sign": {"agree": 4, "disagree": 0}, "on_each_pair's_order": {"agree": 3, "disagree": 0, "too_close_to_tell": 3}, "mean_difference": 0.0525, "mean_absolute_difference_as_percent_of_the_mean_size": 7.0, "mean_absolute_difference_in_changes_between_members_as_percent_of_their_mean_size": 21.7}}}]}